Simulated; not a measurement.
{"series": "Loss of Et from MEt3 as a radical, in the gas", "what_changes": "the central atom, M", "about": "These values are gathered from the members' own records, and the series may have further members that aren't given here. A pair of members is compared in the methods that have both. The methods disagree on it if two put it in opposite orders, each by more than any stated margin, and it's otherwise too close to tell if one is within that margin. Signs are counted likewise. A percentage is null where the mean size is within the margin. Agreement between methods doesn't show that they're right.", "quantities": [{"quantity": "the reaction's enthalpy at 298 K, in kJ/mol", "methods_and_checks": [{"for": ["ScEt3", "LaEt3", "LuEt3", "TiEt3", "ZrEt3", "HfEt3", "TaEt3"], "about": "Single points, in Gaussian bases, on PBE0-D3(BJ) structures, with shared vibrational and spin–orbit terms. CCSD(T) is in a triple-zeta basis, with MP2's correction to quadruple zeta. A member may never have been made. The check that follows covers only the members that are marked as within it. On 30 measured transition metals' bond enthalpies (nearly all to F, Cl or methyl, and none of them to Zr or Hf), ωB97M-V is off by a mean of 18 kJ/mol (4.8%), and passes the marks that were set beforehand."}, {"for": ["BEt3", "AlEt3", "GaEt3", "InEt3", "SiEt3", "GeEt3", "SnEt3", "PbEt3", "PEt3", "AsEt3", "SbEt3", "BiEt3"], "about": "Single points, in Gaussian bases, on PBE0-D3(BJ) structures, with shared vibrational and spin–orbit terms. CCSD(T) is in a triple-zeta basis, with MP2's correction to quadruple zeta. A member may never have been made. The check that follows covers only the members that are marked as within it. On 36 measured main-group bond enthalpies (nearly all to H, halogens or alkyls, and none of them to Ga or In), ωB97M-V is off by a mean of 10 kJ/mol (3.1%), and passes the marks that were set beforehand."}], "members": [{"member": "ScEt3", "ωB97M-V": 286.5, "PBE0-D3(BJ)": 271.1, "r²SCAN-D4": 267.4, "ωB97M(2)": 284.6, "CCSD(T)": 299.5}, {"member": "LaEt3", "ωB97M-V": 270.9, "PBE0-D3(BJ)": 253.5, "r²SCAN-D4": 241.6, "ωB97M(2)": 259.4, "CCSD(T)": 259.1}, {"member": "LuEt3", "ωB97M-V": 275.0, "PBE0-D3(BJ)": 253.8, "r²SCAN-D4": 256.8, "ωB97M(2)": 269.2, "CCSD(T)": 273.4}, {"member": "TiEt3", "note": "It's within the check.", "ωB97M-V": 241.9, "PBE0-D3(BJ)": 233.9, "r²SCAN-D4": 225.2, "ωB97M(2)": 248.1, "CCSD(T)": 254.3}, {"member": "ZrEt3", "note": "In ωB97M-V the broken-symmetry singlet (a mixture of spins, with ⟨S²⟩ = 0.74 in ωB97M-V) of ZrEt2 is only 1 kJ/mol higher, which is too little to be sure of its spin.", "ωB97M-V": 271.7, "PBE0-D3(BJ)": 257.5, "r²SCAN-D4": 241.9, "ωB97M(2)": 272.0, "CCSD(T)": 273.5}, {"member": "HfEt3", "ωB97M-V": 269.9, "PBE0-D3(BJ)": 277.8, "r²SCAN-D4": 274.7, "ωB97M(2)": 279.6, "CCSD(T)": 263.2}, {"member": "TaEt3", "note": "It's within the check. The methods disagree on the spin of TaEt3: the triplet is lower in PBE0-D3(BJ) and r²SCAN-D4. Every value is for the singlet.", "ωB97M-V": 265.4, "PBE0-D3(BJ)": 271.9, "r²SCAN-D4": 258.4, "ωB97M(2)": 279.2, "CCSD(T)": 273.6}, {"member": "BEt3", "ωB97M-V": 423.4, "PBE0-D3(BJ)": 401.4, "r²SCAN-D4": 381.8, "ωB97M(2)": 422.0, "CCSD(T)": 415.5}, {"member": "AlEt3", "ωB97M-V": 328.9, "PBE0-D3(BJ)": 302.2, "r²SCAN-D4": 290.0, "ωB97M(2)": 325.6, "CCSD(T)": 320.1}, {"member": "GaEt3", "ωB97M-V": 293.1, "PBE0-D3(BJ)": 279.8, "r²SCAN-D4": 265.5, "ωB97M(2)": 298.5, "CCSD(T)": 298.2}, {"member": "InEt3", "ωB97M-V": 242.4, "PBE0-D3(BJ)": 226.5, "r²SCAN-D4": 208.2, "ωB97M(2)": 244.6, "CCSD(T)": 241.6}, {"member": "SiEt3", "note": "It's within the check.", "ωB97M-V": 237.8, "PBE0-D3(BJ)": 259.3, "r²SCAN-D4": 255.3, "ωB97M(2)": 246.9, "CCSD(T)": 245.3}, {"member": "GeEt3", "note": "It's within the check.", "ωB97M-V": 187.3, "PBE0-D3(BJ)": 194.6, "r²SCAN-D4": 188.2, "ωB97M(2)": 195.3, "CCSD(T)": 190.2}, {"member": "SnEt3", "note": "It's within the check.", "ωB97M-V": 153.5, "PBE0-D3(BJ)": 152.8, "r²SCAN-D4": 145.9, "ωB97M(2)": 156.2, "CCSD(T)": 149.9}, {"member": "PbEt3", "note": "It's within the check.", "ωB97M-V": 90.5, "PBE0-D3(BJ)": 90.3, "r²SCAN-D4": 84.8, "ωB97M(2)": 92.4, "CCSD(T)": 88.8}, {"member": "PEt3", "note": "It's within the check.", "ωB97M-V": 300.2, "PBE0-D3(BJ)": 285.0, "r²SCAN-D4": 265.3, "ωB97M(2)": 303.6, "CCSD(T)": 296.1}, {"member": "AsEt3", "note": "It's within the check.", "ωB97M-V": 258.6, "PBE0-D3(BJ)": 252.0, "r²SCAN-D4": 234.8, "ωB97M(2)": 268.8, "CCSD(T)": 263.3}, {"member": "SbEt3", "note": "It's within the check.", "ωB97M-V": 233.8, "PBE0-D3(BJ)": 226.9, "r²SCAN-D4": 210.2, "ωB97M(2)": 241.8, "CCSD(T)": 237.2}, {"member": "BiEt3", "ωB97M-V": 198.0, "PBE0-D3(BJ)": 193.5, "r²SCAN-D4": 177.6, "ωB97M(2)": 205.8, "CCSD(T)": 203.3}], "agreement": {"margin": 4.0, "all methods": {"on_each_member's_sign": {"agree": 19, "disagree": 0}, "on_each_pair's_order": {"agree": 139, "disagree": 17, "too_close_to_tell": 15}}, "PBE0-D3(BJ) against ωB97M-V": {"on_each_member's_sign": {"agree": 19, "disagree": 0}, "on_each_pair's_order": {"agree": 147, "disagree": 10, "too_close_to_tell": 14}, "mean_difference": -7.63, "mean_absolute_difference_as_percent_of_the_mean_size": 4.8, "mean_absolute_difference_in_changes_between_members_as_percent_of_their_mean_size": 19.1}, "r²SCAN-D4 against ωB97M-V": {"on_each_member's_sign": {"agree": 19, "disagree": 0}, "on_each_pair's_order": {"agree": 146, "disagree": 12, "too_close_to_tell": 13}, "mean_difference": -18.7, "mean_absolute_difference_as_percent_of_the_mean_size": 8.3, "mean_absolute_difference_in_changes_between_members_as_percent_of_their_mean_size": 24.5}, "ωB97M(2) against ωB97M-V": {"on_each_member's_sign": {"agree": 19, "disagree": 0}, "on_each_pair's_order": {"agree": 154, "disagree": 5, "too_close_to_tell": 12}, "mean_difference": 3.41, "mean_absolute_difference_as_percent_of_the_mean_size": 2.3, "mean_absolute_difference_in_changes_between_members_as_percent_of_their_mean_size": 9.8}, "CCSD(T) against ωB97M-V": {"on_each_member's_sign": {"agree": 19, "disagree": 0}, "on_each_pair's_order": {"agree": 155, "disagree": 3, "too_close_to_tell": 13}, "mean_difference": 0.911, "mean_absolute_difference_as_percent_of_the_mean_size": 2.3, "mean_absolute_difference_in_changes_between_members_as_percent_of_their_mean_size": 11.1}}}, {"quantity": "the length of the bond that breaks, in Å", "methods_and_checks": ["Relaxed in PBE0-D3(BJ), in the DFT code. On 33 measured gas-phase bond lengths, PBE0-D3(BJ) is off by a mean of 0.009 Å (0.5%), and passes the marks that were set beforehand."], "members": [{"member": "ScEt3", "PBE0-D3(BJ)": 2.176}, {"member": "LaEt3", "PBE0-D3(BJ)": 2.468}, {"member": "LuEt3", "PBE0-D3(BJ)": 2.279}, {"member": "TiEt3", "PBE0-D3(BJ)": 2.09}, {"member": "ZrEt3", "PBE0-D3(BJ)": 2.204}, {"member": "HfEt3", "PBE0-D3(BJ)": 2.184}, {"member": "TaEt3", "PBE0-D3(BJ)": 2.05}, {"member": "BEt3", "PBE0-D3(BJ)": 1.572}, {"member": "AlEt3", "PBE0-D3(BJ)": 1.967}, {"member": "GaEt3", "PBE0-D3(BJ)": 1.974}, {"member": "InEt3", "PBE0-D3(BJ)": 2.179}, {"member": "SiEt3", "PBE0-D3(BJ)": 1.89}, {"member": "GeEt3", "PBE0-D3(BJ)": 1.976}, {"member": "SnEt3", "PBE0-D3(BJ)": 2.183}, {"member": "PbEt3", "PBE0-D3(BJ)": 2.283}, {"member": "PEt3", "PBE0-D3(BJ)": 1.849}, {"member": "AsEt3", "PBE0-D3(BJ)": 1.973}, {"member": "SbEt3", "PBE0-D3(BJ)": 2.174}, {"member": "BiEt3", "PBE0-D3(BJ)": 2.27}]}]}